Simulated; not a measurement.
{"formula": "TlHoSe2", "space_group": "R-3m", "property": "Seebeck coefficient against doping and temperature", "of": {"carriers": "holes"}, "method": {"name": "Boltzmann equation at a constant relaxation time, on HSE06's bands without spin–orbit coupling", "program": "Our DFT code and BoltzTraP2 26.3.1", "known_error": "In our only tests with gaps over 1 eV in r²SCAN, on three oxides and TiCoSb, whose gaps reach 2.2 eV, it fell short of all 14 measured coefficients, typically by a third. Those tests were with spin–orbit coupling. Our tests had bands that were fitted to HSE06's levels at fewer k-points."}, "notes": ["Each mass is that of one parabolic band with as many holes and the same conductivity or Seebeck coefficient.", "The values without an axis are for grains of all orientations side by side.", "While one sign of carrier conducts, the coefficient depends on how the relaxation time changes with energy, and not on its length. The second set of values has scattering in proportion to the density of states, which in doped crystals missed measurements by more, nearly always falling short, and sometimes had the wrong sign.", "The highest power factor is sought among the dopings of 10¹⁷ to 10²¹ per cm³ that give the coefficient the carriers' own sign, and leave the Fermi level within 0.5 eV of the gap.", "Doping only moves the Fermi level in the static crystal's bands, which is crude at 10²¹ per cm³. Phonon drag and polarons are left out, and whether the crystal can be so doped or so heated isn't calculated.", "The remaining notes are on the crystal's structure and ground state.", "Ho is calculated as trivalent, with its 4f electrons held in the core, so their moment and levels are left out. Its PAW file is pslibrary's, regenerated with an added f projector that was set by agreement with VASP.", "The gap in r²SCAN+rVV10 is typically 20 to 30% too narrow, by our tests.", "With spin–orbit coupling a gap in r²SCAN+rVV10 is usually too narrow, so it needn't be nearer the real one than the gap without.", "The ground state's values with spin–orbit coupling are our DFT code's without it, plus the changes that VASP finds in r²SCAN, since our DFT code can't add it with our PAW files that hold 4f electrons in the core."], "caution": "Some of these results are doubtful; see the notes after them.", "structure": {"cell": {"a": 4.108, "c": 23.094}, "sites": [["Tl", "3a", 0, 0, 0], ["Ho", "3b", 0, 0, 0.5], ["Se", "6c", 0, 0, 0.2349]], "relaxed_in": "r²SCAN+rVV10", "starting_structure": "a calculated one from the Materials Project"}, "values": {"net_doping_per_cm3": [1e+18, 1e+19, 1e+20, 1e+21], "seebeck_coefficient_microvolt_per_K": {"300 K": [331, 150, 43, null], "600 K": [424, 232, 84, null], "900 K": [480, 286, 120, null]}, "seebeck_coefficient_with_scattering_by_density_of_states_microvolt_per_K": {"300 K": [284, 110, 19, null], "600 K": [370, 181, 43, null], "900 K": [422, 228, 68, null]}, "seebeck_coefficient_by_axis_microvolt_per_K": {"a": {"300 K": [333, 153, 46, null], "600 K": [428, 237, 89, null], "900 K": [487, 293, 128, null]}, "c": {"300 K": [330, 149, 41, null], "600 K": [420, 229, 80, null], "900 K": [475, 281, 114, null]}}, "conductivity_over_relaxation_time_1e18_per_ohm_m_s": {"300 K": [0.11, 1.1, 8.9, null], "600 K": [0.1, 1.0, 8.6, null], "900 K": [0.095, 0.93, 8.3, null]}, "conductivity_over_relaxation_time_by_axis_1e18_per_ohm_m_s": {"a": {"300 K": [0.067, 0.65, 5.8, null], "600 K": [0.063, 0.63, 5.7, null], "900 K": [0.061, 0.6, 5.6, null]}, "c": {"300 K": [0.2, 1.9, 15, null], "600 K": [0.18, 1.7, 14, null], "900 K": [0.16, 1.6, 14, null]}}, "undoped_seebeck_coefficient_microvolt_per_K": {"900 K": 392}, "undoped_seebeck_coefficient_with_scattering_by_density_of_states_microvolt_per_K": {"900 K": 912}, "undoped_seebeck_coefficient_by_axis_microvolt_per_K": {"a": {"900 K": 105}, "c": {"900 K": 693}}, "undoped_conductivity_over_relaxation_time_1e18_per_ohm_m_s": {"900 K": 0.0003}, "undoped_conductivity_over_relaxation_time_by_axis_1e18_per_ohm_m_s": {"a": {"900 K": 0.00023}, "c": {"900 K": 0.00043}}, "undoped_carriers_of_each_sign_per_cm3": {"900 K": 2300000000000000.0}, "fermi_level_below_the_valence_band_top_eV": {"300 K": [-0.03, 0.05, 0.24, null], "600 K": [-0.12, 0.01, 0.23, null], "900 K": [-0.24, -0.05, 0.21, null]}, "conductivity_mass_in_electron_masses": {"300 K": [0.26, 0.26, 0.32, null], "600 K": [0.28, 0.28, 0.33, null], "900 K": [0.3, 0.3, 0.34, null]}, "seebeck_mass_in_electron_masses": {"300 K": [0.28, 0.28, 0.31, null], "600 K": [0.29, 0.29, 0.32, null], "900 K": [0.3, 0.3, 0.32, null]}, "highest_power_factor_over_relaxation_time_1e10_W_per_m_K2_s": {"300 K": 2.4, "600 K": 6.6, "900 K": 12}, "doping_at_that_power_factor_per_cm3": {"300 K": 1e+19, "600 K": 4e+19, "900 K": 8e+19}, "seebeck_coefficient_at_that_power_factor_microvolt_per_K": {"300 K": 138, "600 K": 135, "900 K": 131}, "gap_of_these_bands_eV": 1.67}, "ground_state": {"method": "r²SCAN+rVV10", "program": "our DFT code", "energy_above_hull_meV_per_atom": 0, "magnetic_order_without_4f_moments": "none"}, "notes_on_the_results": {"notes": ["HSE06's levels were calculated at every k-point. A rough fit to them, from r²SCAN's bands, served only to choose the first of those k-points.", "The bands have a gap of 1.67 eV, against a gap of 1.46 eV in r²SCAN. The 4f electrons of Ho are held in the core. That leaves out their moments, which would scatter the carriers, and their levels, which may lie in the gap and trap them.", "Within 0.3 eV of their top, the valence bands have maxima at the zone-boundary point k = (0, 0, 1.5) (one valley). Here k is in the reciprocal axes of the conventional cell. Valleys with a barrier of under 15 meV between them count as one. Where two bands cross, the interpolation can make the crossing look like a valley.", "These bands leave out spin–orbit coupling, which our DFT code can't give with the PAW files that we made to hold 4f in the core. It would change the coefficient wherever it splits or moves a band's edge. In VASP's r²SCAN, the bands have a gap of 1.35 eV with it, and a gap of 1.47 eV without.", "The sums count the calculated bands' states within 1.2 eV of the band edges, with BoltzTraP2's limit on the Fermi function's argument (fd._FD_XMAX) set to 60. For the second set, our script finds the mean squared velocity at each energy in bins of 0.005 meV, on up to eight randomly shifted k-meshes.", "BoltzTraP2 interpolated the bands from 373 k-points that symmetry leaves distinct, and misses further points near the edges by about 1 meV. As a check, the sums were repeated with those further points in the interpolation, with other random shifts. That changes the given tables of Seebeck coefficients and conductivities by 1% or less, with a coefficient's size taken as at least 86 μV/K and at most 500.", "The undoped values hang on the gap, and the coefficient above all on the assumption that electrons and holes have the same relaxation time. At 900 K they hold only for a perfect crystal, since a real one's defects can outnumber so few carriers. At 300 and 600 K so few carriers cross the gap that they aren't given.", "A null Seebeck coefficient at one doping is where the Fermi level would lie over 0.5 eV beyond the gap, which wasn't calculated.", "The remaining notes are on the crystal's structure and ground state.", "The ground state's band edges weren't searched for again with spin–orbit coupling, so its gap with that may be too wide."]}, "run_times": {"this_property": ["Our DFT code, r²SCAN single point, 2 runs (4 atoms): 6 s (100 k-points) and 8 s (392 k-points) on 4 vCPUs (AMD EPYC).", "Our DFT code, r²SCAN single point with band energies, 11 runs (4 atoms, 100 k-points): from 5 s (bands at 11 k-points) to 14 s (bands at 234 k-points) on 4 vCPUs (AMD EPYC), summing to 87 s.", "Gaussian-process model of a hybrid's correction to the bands, 4 runs: 2 s each on 4 vCPUs (AMD EPYC), summing to 8 s.", "Our DFT code, HSE06 single point with band energies, 4 runs (4 atoms, 64 k-points, light settings): from 1.8 min (bands at 20 k-points) to 22 min (bands at 424 k-points) on 16 vCPUs, summing to 28 min.", "BoltzTraP2, band interpolation and Boltzmann transport, 2 runs (4 atoms, 3 bands): 9 s (373 irreducible k-points) and 10 s (413 irreducible k-points) on 4 vCPUs (AMD EPYC).", "BoltzTraP2, band interpolation and search for valleys (4 atoms, 3 bands, 373 irreducible k-points): 5 s on 4 vCPUs (AMD EPYC).", "Together these used 7.6 vCPU-hours."]}}